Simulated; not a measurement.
{"formula": "RbCl3", "space_group": "Pnma", "property": "refractive index and optical absorption", "method": {"name": "r²SCAN+rVV10 by independent particles, moved to HSE06's gap, without excitons, local fields, phonons or spin–orbit coupling", "program": "dft", "known_error": "In our tests on 54 crystals with direct gaps over 1.2 eV, it missed the refractive index measured below the gap by 3% on average, while Abbe numbers were about a quarter too high, and absorption near the edge was often only half the measured."}, "notes": ["Local fields, which are strong in a molecule or a molecular ion, would lower the index most along its bonds, and can halve the birefringence.", "The onsets share the error of HSE06's gap. In our tests on 150 semiconductors to which it gave 1 to 4 eV, HSE06 missed the measured gap by 0.3 eV on average, and was up to about 1 eV too narrow in ionic ones.", "Coordinates of k are in the reciprocal axes of the conventional cell.", "The remaining notes are on the crystal's structure and ground state.", "DFT overbinds the Cl₃⁻ ion. In our test of the free ion, Cl⁻ and Cl₂ bind by 1.07 eV in CCSD(T), but by 1.50 in r²SCAN and 1.29 in HSE06. So a crystal that holds it can seem more stable than it is, by about that difference for each ion. In our tests on three salts of Br₃⁻ and I₃⁻, which are measured from the solid halogens, r²SCAN and HSE06 differed by under 0.1 eV, against 0.6 to 0.7 for those of F₃⁻.", "The gap of a halide in r²SCAN+rVV10 is typically 25 to 35% too narrow, by our tests."], "values": {"refractive_index_at_long_wavelengths": 1.91, "electronic_permittivity": 3.65, "refractive_index_at_589_nm": 2.0, "refractive_index_at_589_nm_by_polarisation": {"along a": 2.26, "along b": 1.58, "along c": 2.1}, "birefringence_at_long_wavelengths": 0.562, "birefringence_at_589_nm": 0.679, "abbe_number": 13, "onset_of_direct_absorption_at_1_per_μm_eV": 4.04, "onset_above_band_gap_eV": 0.08, "onset_of_direct_absorption_at_10_per_μm_eV": 4.37, "direct_absorption_at_589_nm_per_μm": 0, "efficiency_of_an_ideal_solar_cell_0.5_μm_thick_by_direct_absorption_percent": 0.0}, "structure": {"cell": {"a": 9.14, "b": 5.891, "c": 8.618}, "sites": [["Rb", "4c", 0.181, 0.25, 0.044], ["Cl", "4c", 0.1219, 0.25, 0.5628], ["Cl", "4c", 0.3279, 0.25, 0.3804], ["Cl", "4c", 0.4423, 0.25, 0.7692]], "relaxed_in": "r²SCAN+rVV10", "starting_structure": "a guess, made by putting other elements into another crystal's structure, and relaxing or resizing it with learned potentials"}, "ground_state": {"method": "r²SCAN+rVV10", "program": "dft", "energy_above_hull_meV_per_atom": 0, "magnetic_order": "none"}, "notes_on_the_results": {"notes": ["Every transition is moved up by 1.06 eV, which makes the least direct gap 4.04 eV, as in HSE06. The band gap in HSE06 is 3.96 eV, and without phonons nothing is absorbed between the two.", "The transition across r²SCAN+rVV10's least direct gap, at a point near k = (0, 0.33, 0), is weak: its Kane energy 2|p|²/m is 0.01 eV, as a mean over polarisations (0.03 along a, 0.00 along b and 0.00 along c). That is summed over the 2 transitions within about 0.03 eV of the lowest. The first transition at that point whose mean Kane energy is 1 eV or more lies 0.74 eV higher.", "Some polarisation reaches 1 per μm at 4.04 eV, and at 4.29 eV all of them do, a spread of 0.26 eV. By axis, it is first reached at 4.04 eV along a, 4.29 eV along b and 4.05 eV along c.", "Up to 11 eV, the mean ε₂, smoothed by 0.1 eV, has peaks of 25 at 4.8 eV, 0.20 at 6.4 eV and 1.3 at 8.9 eV."]}, "run_times": {"this_property": ["HSE06 single point with band energies (16 atoms, 36 k-points, bands at 9 k-points): 38 s on 32 vCPUs (Intel Xeon).", "r²SCAN+rVV10 single point with independent-particle optics (16 atoms, 54 k-points, 142 bands, k·p interpolation between the k-points): 1.8 min on 4 vCPUs (Intel Xeon).", "r²SCAN+rVV10 single point with independent-particle optics (16 atoms, 54 k-points, 1 k-point for the optics, 35 empty bands): 55 s on 4 vCPUs (Intel Xeon).", "Together these used 31 vCPU-minutes."]}}